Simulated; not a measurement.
{"formula": "C6H11ClNO2Rh", "space_group": "P-1", "property": "band gap under pressure", "method": {"name": "r²SCAN+rVV10, from cells of slightly less and more volume with the shape and atoms relaxed, at 0 K", "program": "dft", "known_error": "In our tests of r²SCAN on nine mostly stiff crystals without moments, the gap's dE/d ln V was on average 1.0 eV from the measured one and its dE/dP 7 meV per GPa, though a soft crystal's error per GPa can be many times that."}, "notes": ["Its molecules, chains or layers are only weakly bound to one another, so the modulus, and any slope per GPa, is rough.", "The remaining notes are on the crystal's structure and ground state.", "In a crystal of molecules, the gap in r²SCAN+rVV10 was typically 35 to 45% narrower than by G₀W₀ in our tests."], "caution": "Some of these results are doubtful; see the notes after them.", "values": {"gap_slope_with_pressure_meV_per_GPa": -98.1, "gap_slope_with_log_volume_eV": 0.98, "least_direct_gap_slope_with_log_volume_eV": 0.93, "hydrostatic_bulk_modulus_GPa": 10.0}, "structure": {"cell": {"a": 7.021, "b": 7.297, "c": 10.33, "alpha": 80.66, "beta": 83.06, "gamma": 61.49}, "sites": [["N", "2i", 0.1336, 0.261, 0.1914], ["H", "2i", 0.0582, 0.0756, 0.8522], ["H", "2i", 0.1351, 0.8183, 0.9319], ["H", "2i", 0.0931, 0.3444, 0.1003], ["H", "2i", 0.1885, 0.86, 0.7606], ["H", "2i", 0.2062, 0.9561, 0.2769], ["H", "2i", 0.2128, 0.5495, 0.2801], ["H", "2i", 0.2688, 0.9793, 0.1065], ["H", "2i", 0.2905, 0.5428, 0.1105], ["H", "2i", 0.395, 0.1518, 0.3119], ["H", "2i", 0.4667, 0.1504, 0.1423], ["H", "2i", 0.4909, 0.4414, 0.2273], ["Rh", "2i", 0.128, 0.5449, 0.6845], ["C", "2i", 0.0133, 0.7329, 0.5394], ["C", "2i", 0.0713, 0.9236, 0.8419], ["C", "2i", 0.1469, 0.0536, 0.1839], ["C", "2i", 0.3343, 0.4563, 0.2082], ["C", "2i", 0.3469, 0.2419, 0.2155], ["C", "2i", 0.3591, 0.3651, 0.5856], ["O", "2i", 0.0591, 0.1485, 0.5513], ["O", "2i", 0.4963, 0.7489, 0.4741], ["Cl", "2i", 0.2664, 0.315, 0.8772]], "relaxed_in": "r²SCAN+rVV10", "starting_structure": "a measured one from the Crystallography Open Database"}, "ground_state": {"method": "r²SCAN+rVV10", "program": "dft", "energy_above_hull_meV_per_atom": 163, "band_gap_eV": 3.09, "magnetic_order": "none"}, "notes_on_the_results": {"notes": ["With 2% less and more volume (steps of 0.02 in ln V), and the shape and atoms relaxed, the pressure changes by +0.22 and −0.18 GPa, which is a bulk modulus of 10.0 GPa. Each 1% of volume changes a by 0.28%, b by 0.42% and c by 0.33%, and the angles too.", "The r²SCAN+rVV10 gap changes by −20 meV when squeezed and by +19 meV when stretched, so dE/d ln V is 0.98 eV and dE/dP is −98.1 meV per GPa.", "The least direct gap changes by −19 meV when squeezed and by +18 meV when stretched, so its dE/d ln V is 0.93 eV and its dE/dP is −92.4 meV per GPa.", "A slope of under 1 eV in the volume is within the method's error, so even its sign is unsure.", "The remaining notes are on the crystal's structure and ground state.", "Its volume ends 7% smaller than in the measured structure from which it began. The calculation leaves out thermal and zero-point expansion."]}, "run_times": {"this_property": ["r²SCAN+rVV10 relaxation in a fixed cell, 11 runs (44 atoms, 90 k-points): from 14 s (1 step) to 1.7 min (7 steps) on 16 vCPUs, summing to 7.8 min.", "r²SCAN+rVV10 single point with band energies, 3 runs (44 atoms, 24 k-points): from 11 s (bands at 46 k-points) to 17 s (bands at 54 k-points) on 16 vCPUs, summing to 41 s.", "Together these used 2.3 vCPU-hours."]}}